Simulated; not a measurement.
{"property": "formation energy and charge levels of a defect in a 2D semiconductor or insulator", "host": "monolayer InSe (GaSe type)", "formula": "InSe", "defect": "Si on a site of In beside a vacancy on a site of Se", "symbol": "Si_In–v_Se", "series": ["Atoms on a site of In, beside a vacancy on a site of Se, in monolayer InSe, with what is put in changing", "Monolayers with Si on the site of a cation beside a vacancy on the site of an anion, with the host changing"], "method": "Plane-wave PAW DFT in our DFT code, on a free-standing monolayer that repeats only in its plane, with no symmetry and no vibrations. r²SCAN+rVV10 made 75 rough relaxations in a cell of 36 sites at one k-point, from different sites, remade bonds, random moves and net spins, and from the lowest neutral shapes among 120 relaxations in a learned potential. The search had no starts from the learned potential PET-MAD. In 3,051 other cases its starts gave a neutral form over 0.1 eV (4% of a typical gap) below the other first starts' in 1.0%, and such a form of another defect in 2.4%. That test covered only neutral states. r²SCAN+rVV10 relaxed the lowest few at each charge in the main cell of 144 sites at Γ, and HSE06, which has no dispersion here, relaxed the lowest few of those, and each charge's shape at the next. r²SCAN+rVV10 also tried HSE06's lowest. rev-vdW-DF2 relaxed only r²SCAN+rVV10's lowest, or failing that HSE06's. Each of these three functionals has its own lattice, which is held. Forces were brought under 0.025 eV/Å. The charges from −2 to +2 were tried. The screened hybrid is a single point on HSE06's structure. It is r²SCAN with a share of exact exchange that follows the sheet's calculated screening, from 14% at short range to 100% at long range. Spin–orbit coupling is only in the values that name it, which are single points with any moment along the normal. Each listed charge's lowest state in the main cell was tested by our DFT code's search for lower electronic states. A charged cell is corrected to a lone defect by our own form of the dielectric-slab correction (after Komsa and others, Phys. Rev. X 4, 031044), with r²SCAN+rVV10's static polarisabilities and the far atoms' potentials.", "lab_check_and_known_error": "This kind missed its lab check for levels, sites and ionisation energies, and passed it for the type of doping. The levels were measured by tunnelling in Mo and W dichalcogenides on substrates, while these sheets are free, and are themselves uncertain by 0.1 to 0.35 eV. With spin–orbit shifts added, HSE06's one-electron levels missed 21 measured depths by 0.30 eV on average (14% of the gap, against a mark of 10%), mostly by being shallower, and ordered 87% of clearly different pairs rightly. Its charge transition levels missed 12 by 0.29 eV (15%), the screened hybrid's by 0.27 (14%), and both ordered only 55% rightly. HSE06 had the measured type of doping in 24 of 26 cases, and the site, shape or spin in 10 of 14, some of them measured on thicker crystals, and two hosts' ionisation energies missed by 3% on average. Before doubtful measurements were set aside those were 25 of 29, 10 of 15 and, for three hosts, 6%. No formation energy was checked against a measurement. In r²SCAN+rVV10, and mostly in Mo and W dichalcogenides, a cell about twice as large moved formation energies and levels by 0.02 eV on average (under 1% of the mean energy or gap), though a shallow carrier's can move by 0.2. In that functional VASP repeated 49 formation energies to 0.02 eV on average (0.7% of their mean size), and 99 levels to under 0.01 eV (0.3% of the gap). In 59 cases from across this kind, a search with three times the starts found an HSE06 state that was over 0.1 eV lower (4% of a typical gap) at 10 of 195 charges, by up to 0.85 eV, though at none in a Mo or W dichalcogenide.", "definitions": "A defect counts as named while its guests stay near their sites and no other atom leaves its own by most of a bond. Other defects of the same atoms, such as swaps, weren't searched in full. Charge transition levels are thermodynamic, between the lowest shapes and spins found at each charge, and include the weakly screened energy of charging a sheet in vacuum. Of the band gaps, only the screened hybrid's and G₀W₀'s have that energy too, so a level just beyond another method's edge (a negative depth) can be inside a free sheet's gap. The screened hybrid's depths can be a few tenths of an eV too large, as its gap is mostly wider than G₀W₀'s and lacks spin–orbit coupling. A substrate or a dielectric would narrow the gap, and make donors and acceptors shallower. A carrier spreads over the cell if its mean weight on the outer half of the atoms is over 60% of that on all. A charge that is only such a carrier isn't counted, and a method that doesn't hold a charge has no value for its levels. A defect that is positive at mid-gap acts as a donor, and one that is negative as an acceptor, while a neutral one may still be a deep trap. There two charges are given where a level lies within 0.1 eV, and a neutral defect's spread carrier counts as given up. The screening length is 2π times the in-plane polarisability. One-electron levels are Kohn–Sham eigenvalues above that method's valence band, aligned by the far atoms with no charge correction. They're among the ten bands on either side of the last filled one, less those that spread over the cell. Without spin or spin–orbit coupling each holds two electrons. HSE06's solid reservoirs have r²SCAN+rVV10's cells, which are scaled to its own minimum unless they hold layers, chains or molecules. In a limit that is rich in one of the host's elements, the monolayer sets the other's, and no further compound is considered. A method in which the monolayer is unstable against its elements has no such limits. Heights count from the bent sheet, and nearest atoms are in Å from the defect's middle, with z along the normal. Moments are Hirshfeld's. A small v is a vacancy.", "notes": ["Si_In–v_Se(-1) is counted, in r²SCAN+rVV10 and the runs that start from it, with another shape. There: One Si lies 0.08 Å inwards and 0.34 Å sideways from a site of In, with 2 Se at 2.36 and 2.42 Å and 2 In at 2.65 and 2.92 Å. Around a taken site of In, Se–Se has closed from 4.01 to 3.51 Å. A site of Se is empty, and around it In–In is 2.88 Å, against 4.01 Å in the perfect sheet. The two sites are 2.65 Å apart. Of the host's atoms, these have drawn together: In–In from 4.01 to 2.88 Å. The sheet bends by 0.2 Å across the cell.", "Si_In–v_Se(-1) ended with another shape in rev-vdW-DF2 than it started with.", "In r²SCAN+rVV10 the level to the charge -2 lies well inside the conduction band, and isn't listed.", "In the screened hybrid the charge +2 isn't listed as stable, since it's the lowest only at Fermi levels where the perfect sheet itself traps carriers, or within 0.05 eV of those."], "host_values": {"lattice_constants_Å": {"HSE06": [4.039], "r²SCAN+rVV10": [4.007], "rev-vdW-DF2": [4.049]}, "bonds_in_HSE06_Å": {"In–Se": [2.65], "In–In": [2.8]}, "band_gap_eV": {"HSE06": 2.27, "screened hybrid": 3.18, "r²SCAN+rVV10": 2.07, "rev-vdW-DF2": 1.46, "r²SCAN+rVV10 with spin–orbit coupling": 2.05, "G₀W₀ from r²SCAN, on HSE06's structure": 3.02}, "valence_band_from_the_vacuum_eV": {"HSE06": -6.43, "screened hybrid": -6.95, "r²SCAN+rVV10": -6.27, "rev-vdW-DF2": -6.16, "r²SCAN+rVV10 with spin–orbit coupling": -6.24}, "static_screening_length_in_r²SCAN+rVV10_Å": 40.1, "carriers_trapped_by_the_perfect_sheet": {"about": "In the same cells and methods, the sheet with no defect was searched for a pair of holes or of electrons that traps itself, from joined atoms and broken bonds, and in HSE06 for a single carrier, from a few distortions. A positive depth means that they are lower trapped than in the band, and a negative one that the state is metastable. No barrier to trapping was calculated, and none of this was checked against a measurement.", "states": [{"carriers": "a hole", "structure_in_HSE06": "No bond is made or broken. The largest moment is 0.09 μB, on Se.", "transition": "(+1/0)", "above_the_valence_band_eV": {"HSE06": -0.24, "screened hybrid": 0.2}}, {"carriers": "two holes", "structure_in_HSE06": "One In lies 1.09 Å outwards from a site of In, with 3 Se at 2.52 Å. One In lies 1.09 Å outwards from a site of In, with 3 Se at 2.52 Å. Those two sites are 2.80 Å apart, one above the other.", "transition": "(+2/0)", "above_the_valence_band_eV": {"HSE06": -0.41, "screened hybrid": -0.05, "r²SCAN+rVV10": -0.74}}]}, "formation_energy_eV_per_formula_unit": {"HSE06": -1.29, "r²SCAN+rVV10": -1.2, "rev-vdW-DF2": -0.89}}, "formation_energy_when_neutral_eV": {"from diamond-structure Si, solid In (I4/mmm) and solid Se (P3_121)": {"HSE06": 3.93, "r²SCAN+rVV10": 3.83, "rev-vdW-DF2": 3.2}, "on the two limits": "They are lower bounds, since a guest's own compounds with the host's elements may form first, which can raise them by several eV.", "In-rich, with Si from diamond-structure Si": {"HSE06": 2.63, "r²SCAN+rVV10": 2.63, "rev-vdW-DF2": 2.31}, "Se-rich, with Si from diamond-structure Si": {"HSE06": 2.63, "r²SCAN+rVV10": 2.63, "rev-vdW-DF2": 2.31}}, "energy_to_part_it_into_its_two_neutral_defects_eV": {"HSE06": 0.42, "r²SCAN+rVV10": 0.46, "rev-vdW-DF2": 0.05}, "charge_with_the_Fermi_level_at_mid_gap": {"HSE06": "+1 or 0", "screened hybrid": "0", "r²SCAN+rVV10": "0", "rev-vdW-DF2": "+1 or 0"}, "charges_stable_within_the_gap": {"HSE06": [1, 0, -1], "screened hybrid": [1, 0, -1]}, "charge_transition_levels": [{"transition": "(+2/+1)", "from_the_vacuum_eV": {"HSE06": -6.71, "screened hybrid": -6.74, "r²SCAN+rVV10": -6.86, "rev-vdW-DF2": -6.89, "r²SCAN+rVV10 with spin–orbit coupling": -6.85}, "above_the_valence_band_eV": {"HSE06": -0.27, "screened hybrid": 0.21, "r²SCAN+rVV10": -0.59, "rev-vdW-DF2": -0.73, "r²SCAN+rVV10 with spin–orbit coupling": -0.61}, "below_the_conduction_band_eV": {"HSE06": 2.54, "screened hybrid": 2.97, "r²SCAN+rVV10": 2.66, "rev-vdW-DF2": 2.2, "r²SCAN+rVV10 with spin–orbit coupling": 2.66}, "notes_on_the_results": {"caution": ["In HSE06 and the screened hybrid the perfect sheet's own level for trapped holes is deeper than this one or within 0.2 eV of it, so in this step the defect holds them little better, if at all."]}}, {"transition": "(+1/0)", "from_the_vacuum_eV": {"HSE06": -5.35, "screened hybrid": -5.48, "r²SCAN+rVV10": -5.46, "rev-vdW-DF2": -5.5, "r²SCAN+rVV10 with spin–orbit coupling": -5.45}, "above_the_valence_band_eV": {"HSE06": 1.08, "screened hybrid": 1.46, "r²SCAN+rVV10": 0.81, "rev-vdW-DF2": 0.66, "r²SCAN+rVV10 with spin–orbit coupling": 0.79}, "below_the_conduction_band_eV": {"HSE06": 1.18, "screened hybrid": 1.71, "r²SCAN+rVV10": 1.26, "rev-vdW-DF2": 0.81, "r²SCAN+rVV10 with spin–orbit coupling": 1.26}}, {"transition": "(0/-1)", "caution": "Some of these results are doubtful; see the notes after them.", "from_the_vacuum_eV": {"HSE06": -4.75, "screened hybrid": -4.79, "r²SCAN+rVV10": -4.72, "rev-vdW-DF2": -4.87, "r²SCAN+rVV10 with spin–orbit coupling": -4.72}, "above_the_valence_band_eV": {"HSE06": 1.68, "screened hybrid": 2.16, "r²SCAN+rVV10": 1.55, "rev-vdW-DF2": 1.29, "r²SCAN+rVV10 with spin–orbit coupling": 1.52}, "below_the_conduction_band_eV": {"HSE06": 0.58, "screened hybrid": 1.02, "r²SCAN+rVV10": 0.53, "rev-vdW-DF2": 0.17, "r²SCAN+rVV10 with spin–orbit coupling": 0.53}, "notes_on_the_results": {"caution": ["At the charge -1, r²SCAN+rVV10 has another shape or spin than HSE06, and rev-vdW-DF2 starts from that."]}}], "agreement_of_the_methods": "HSE06, r²SCAN+rVV10 and rev-vdW-DF2 agree on the sign of the formation energy from the elements, and span 0.73 eV, or 19% of the largest. HSE06, screened hybrid, r²SCAN+rVV10 and rev-vdW-DF2 agree on its charge at mid-gap, though a level lies close to there. From the vacuum, the 4 functionals' (+2/+1) levels span 0.18 eV, or 8% of HSE06's gap. From the vacuum, the 4 functionals' (+1/0) levels span 0.15 eV, or 7% of HSE06's gap. From the vacuum, the 4 functionals' (0/-1) levels span 0.15 eV, or 7% of HSE06's gap.", "states": [{"charge": 2, "method": "HSE06", "net_spin_μB": 1, "structure": "One Si lies 0.08 Å inwards and 0.14 Å sideways from a site of In, with 2 Se at 2.31 Å and 1 In at 2.65 Å. A site of Se is empty, and around it In–In is 4.80 Å, against 4.04 Å in the perfect sheet. The two sites are 2.65 Å apart.", "largest_moments_μB": ["Si 0.52", "In 0.08", "Se 0.06", "Se 0.06"], "Bader_charges_e": ["Si +0.87"], "one_electron_levels_in_the_gap_eV": {"HSE06": ["1.92: up, empty, 69% on In, 27% on Se", "1.30: down, empty, 38% on In, 34% on Si, 28% on Se", "2.10: down, empty, 58% on In, 31% on Se, 11% on Si"], "r²SCAN+rVV10 with spin–orbit coupling": ["0.86: empty", "1.51: empty", "1.70: empty", "2.00: empty", "2.03: empty"]}, "charge_correction_eV": 2.68, "nearest_atoms": ["Si 0.00 -1.24 1.21", "Se 1.79 -2.17 2.33", "Se -1.79 -2.17 2.33", "In 0.00 -1.24 -1.44", "In -2.40 2.62 1.16", "In 2.40 2.62 1.16", "In 1.98 -4.70 1.27", "In -1.98 -4.70 1.27", "Se 4.01 1.24 2.63", "Se -4.01 1.24 2.63", "Se -2.01 4.71 2.63", "Se 2.01 4.71 2.63", "In 4.04 -1.04 1.27", "In -4.04 -1.04 1.27"]}, {"charge": 1, "method": "HSE06", "net_spin_μB": 0, "structure": "One Si lies 0.42 Å sideways from a site of In, with 2 Se at 2.36 and 2.41 Å and 1 In at 2.65 Å. Around a taken site of In, Se–Se has closed from 4.04 to 3.49 Å. A site of Se is empty, and around it In–In is 4.16 Å, against 4.04 Å in the perfect sheet. The two sites are 2.64 Å apart. The sheet bends by 0.1 Å across the cell.", "Bader_charges_e": ["Si +0.62"], "one_electron_levels_in_the_gap_eV": {"HSE06": ["0.15: filled, 50% on Se, 34% on In, 15% on Si", "1.97: empty, 58% on In, 33% on Se, 9% on Si", "2.20: empty, 51% on In, 39% on Se, 10% on Si"], "r²SCAN+rVV10 with spin–orbit coupling": ["0.11 (×2): filled", "1.57 (×2): empty", "1.83 (×2): empty"]}, "charge_correction_eV": 0.67, "nearest_atoms": ["Si -0.11 -0.99 1.24", "Se 1.74 -2.13 2.28", "Se -1.74 -2.33 2.29", "In -1.71 1.73 1.23", "In 0.05 -1.37 -1.38", "In 2.41 2.33 1.11", "Se -1.76 4.15 2.49", "In 2.01 -4.73 1.30", "In -4.01 -1.33 1.24", "Se -3.84 0.92 2.58", "In 4.08 -1.24 1.26", "Se 4.11 1.05 2.59", "Se 2.16 4.44 2.60", "In -1.88 -4.84 1.25"], "next_states_found": [{"higher_by_eV": {"HSE06": 0.03}, "net_spin_μB": 0, "structure": "One Si lies 0.36 Å sideways from a site of In, with 2 Se at 2.39 Å and 1 In at 2.64 Å. Around a taken site of In, Se–Se has closed from 4.04 to 3.48 Å. A site of Se is empty, and around it In–In is 4.17 Å, against 4.04 Å in the perfect sheet. The two sites are 2.65 Å apart."}]}, {"charge": 0, "method": "HSE06", "net_spin_μB": 1, "structure": "One Si lies 0.12 Å sideways from a site of In, with 2 Se at 2.36 Å and 1 In at 2.66 Å. Around a taken site of In, Se–Se has closed from 4.04 to 3.51 Å. A site of Se is empty, and around it In–In is 3.10 Å, against 4.04 Å in the perfect sheet. The two sites are 2.65 Å apart. Of the host's atoms, these have drawn together: In–In from 4.04 to 3.10 Å.", "largest_moments_μB": ["Si 0.28", "In 0.11", "In 0.10", "In 0.07"], "Bader_charges_e": ["Si +0.71"], "one_electron_levels_in_the_gap_eV": {"HSE06": ["0.04: up, filled, 67% on Se, 33% on In", "0.22: up, filled, 51% on Se, 34% on In, 15% on Si", "0.92: up, filled, 49% on In, 35% on Se, 16% on Si", "0.05: down, filled, 66% on Se, 33% on In", "0.49: down, filled, 45% on In, 42% on Se, 13% on Si", "1.63: down, empty, 43% on In, 33% on Se, 23% on Si"], "r²SCAN+rVV10 with spin–orbit coupling": ["0.05 (×2): filled", "0.21: filled", "0.37: filled", "0.86: filled", "1.36: empty"]}, "nearest_atoms": ["Si 0.00 -1.11 1.23", "Se -1.76 -2.27 2.29", "Se 1.76 -2.27 2.29", "In 1.54 2.18 1.36", "In -1.55 2.19 1.36", "In 0.00 -1.28 -1.42", "Se 3.76 1.13 2.56", "Se -3.76 1.13 2.56", "Se 1.96 4.55 2.61", "Se -1.97 4.55 2.61", "In 3.97 -1.14 1.26", "In -3.97 -1.14 1.26", "In -1.96 -4.76 1.25", "In 1.96 -4.76 1.25"]}, {"charge": -1, "method": "HSE06", "net_spin_μB": 0, "structure": "One Si lies 0.15 Å sideways from a site of In, with 2 Se at 2.41 Å and 1 In at 2.67 Å. Around a taken site of In, Se–Se has closed from 4.04 to 3.54 Å. A site of Se is empty, and around it In–In is 2.91 Å, against 4.04 Å in the perfect sheet. The two sites are 2.64 Å apart. Of the host's atoms, these have drawn together: In–In from 4.04 to 2.91 Å.", "Bader_charges_e": ["Si +0.58"], "one_electron_levels_in_the_gap_eV": {"HSE06": ["0.07: filled, 66% on Se, 34% on In", "0.16: filled, 65% on Se, 35% on In", "0.51: filled, 45% on Se, 41% on In, 14% on Si", "1.14: filled, 45% on In, 35% on Se, 20% on Si"], "r²SCAN+rVV10 with spin–orbit coupling": ["0.12 (×2): filled", "0.16 (×2): filled", "0.46 (×2): filled", "1.03 (×2): filled"]}, "charge_correction_eV": 0.67, "nearest_atoms": ["Si 0.01 -1.09 1.32", "In 1.44 2.24 1.51", "In -1.47 2.25 1.51", "Se -1.77 -2.36 2.33", "Se 1.77 -2.37 2.33", "In 0.00 -1.42 -1.33", "Se 3.72 1.10 2.61", "Se -3.73 1.11 2.61", "In 3.91 -1.16 1.29", "In -3.91 -1.16 1.29", "In -1.97 -4.77 1.23", "In 1.97 -4.78 1.22", "Se 1.99 4.64 2.70", "Se -2.00 4.65 2.70"], "next_states_found": [{"higher_by_eV": {"HSE06": 0.01}, "net_spin_μB": 0, "structure": "One Si lies 0.09 Å inwards and 0.33 Å sideways from a site of In, with 2 Se at 2.36 and 2.42 Å and 2 In at 2.65 and 2.96 Å. Around a taken site of In, Se–Se has closed from 4.04 to 3.51 Å. A site of Se is empty, and around it In–In is 2.89 Å, against 4.04 Å in the perfect sheet. The two sites are 2.65 Å apart. Of the host's atoms, these have drawn together: In–In from 4.04 to 2.89 Å. The sheet bends by 0.2 Å across the cell."}]}], "lowest_neutral_shapes_of_the_search": [{"method": "r²SCAN+rVV10, roughly, in the small cell", "above_the_lowest_eV": 0.0, "net_spin_μB": 1, "structure": "One Si lies 0.38 Å sideways from a site of In, with 2 Se at 2.35 and 2.42 Å and 2 In at 2.65 and 3.03 Å. A site of Se is empty, and around it In–In is 3.24 Å, against 4.01 Å in the perfect sheet. The two sites are 2.64 Å apart. Of the host's atoms, these have drawn together: In–In from 4.01 to 3.24 Å."}, {"method": "r²SCAN+rVV10, roughly, in the small cell", "above_the_lowest_eV": 1.26, "net_spin_μB": 1, "structure": "One Se lies 0.22 Å inwards and 1.15 Å sideways from a site of In, with 1 Si at 2.40 Å and 2 In at 2.68 and 2.90 Å. From it, that site's other neighbours are 1 Se at 3.64 Å. One Si lies 1.00 Å outwards and 0.91 Å sideways from a site of In, with 2 Se at 2.35 and 2.40 Å and 1 In at 2.75 Å. A site of Se is empty, and around it In–In is 3.03 Å, against 4.01 Å in the perfect sheet. A site of Se is empty, and around it In–In is 4.63 Å, against 4.01 Å in the perfect sheet. Of the host's atoms, these have drawn together: In–In from 4.01 to 3.03 Å."}], "run_times": ["r²SCAN+rVV10 single point in our DFT code (36 atoms): 12 s on 4 vCPUs (AMD EPYC).", "r²SCAN+rVV10 rough relaxations of the search, up to eight in turn, in our DFT code, 16 runs (35 atoms): 86 to 1,727 s each on 4 vCPUs (AMD EPYC 9755).", "relaxations with a learned potential, and not DFT (35 atoms): 2 s on one shared H100.", "r²SCAN+rVV10 single point in our DFT code, 6 runs (143 to 144 atoms): 79 to 360 s each on 16 vCPUs (AMD EPYC, AMD EPYC 9755, Intel Xeon 6975P-C).", "r²SCAN+rVV10 relaxation in our DFT code, 9 runs (143 atoms): 248 to 878 s each on 16 vCPUs (AMD EPYC 9755, Intel Xeon 6975P-C).", "HSE06 single point in our DFT code (144 atoms): 15 s on one H200.", "HSE06 relaxation in our DFT code, 13 runs (143 atoms): 15 to 42 s each on one H100.", "HSE06 search for a lower electronic state in our DFT code, 6 runs (143 atoms): 46 to 58 s each on one H100.", "r²SCAN+rVV10 search for a lower electronic state in our DFT code, 4 runs (143 atoms): 423 to 810 s each on 16 vCPUs (AMD EPYC 9755, Intel Xeon 6975P-C).", "screened hybrid single point in our DFT code (144 atoms): 53 s on one H200.", "screened hybrid single point with a search for a lower electronic state in our DFT code, 4 runs (143 atoms): 78 to 188 s each on one H100.", "rev-vdW-DF2 single point in our DFT code (144 atoms): 48 s on 16 vCPUs (AMD EPYC).", "rev-vdW-DF2 relaxation with a search for a lower electronic state in our DFT code, 4 runs (143 atoms): 237 to 574 s each on 16 vCPUs (AMD EPYC 9755).", "r²SCAN+rVV10 spin–orbit single point in our DFT code (144 atoms): 18 s on one H200.", "r²SCAN+rVV10 spin–orbit single point with a search for a lower electronic state in our DFT code, 4 runs (143 atoms): 18 to 56 s each on one H100.", "r²SCAN+rVV10 search for a lower electronic state in our DFT code, in which at least one calculation stopped for want of memory (143 atoms): 364 s on 16 vCPUs (AMD EPYC 9755).", "r²SCAN+rVV10 search for a lower electronic state in our DFT code (143 atoms): 16 s on one H100."]}